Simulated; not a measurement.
{"formula": "Hg2OsCl8", "space_group": "C2/m", "property": "electric field gradients and quadrupole couplings", "method": {"name": "r²SCAN+rVV10", "program": "dft", "known_error": "These runs use the DFT code's usual PAW data, as the ground state did."}, "notes": ["The gradients are for atoms at rest. Vzz is the tensor's principal value of largest size. A coupling is the size of eQVzz/h, for the isotope's tabulated quadrupole moment Q (Stone, IAEA, INDC(NDS)-0833, 2021). A site's number counts its element's sites in the structure's order.", "Spin–orbit coupling is left out, which can move the gradients at and beside Hg and Os. In our tests it moved some heavy elements' by next to nothing, and Bi's in Bi₂Se₃ by over half.", "We haven't compared a gradient at Hg and Os with measurement, so the known error doesn't cover it.", "The gradients are those of the magnetic state, whose order, uneven filling of the orbitals or slight distortion can give a site a gradient or an asymmetry that the structure's symmetry forbids. Where it makes a site's atoms differ, the largest is given. An NQR line leaves out the hyperfine field of that order, which would split it.", "The gradient at Os depends on how its open d shell is filled, which spin–orbit coupling, left out here, can change. In our tests on four salts of Fe with nearly degenerate d orbitals, the splittings were mostly 1.6 to 3 times too large.", "The remaining notes are on the crystal's structure and ground state.", "Without a U, the gap in r²SCAN+rVV10 of a compound with moments on an open d shell can be several times too narrow.", "With spin–orbit coupling a gap in r²SCAN+rVV10 is usually too narrow, so it needn't be nearer the real one than the gap without.", "The magnetic orders were compared without spin–orbit coupling, which is strong on Os, and can change which is lowest.", "r²SCAN+rVV10 can choose the wrong magnetic order, or give one to a crystal that really has none."], "caution": "Some of these results are doubtful; see the notes after them.", "values": {"sites": {"Hg": {"Vzz_1e21_V_per_m2": -34.8, "asymmetry": 0.13, "Vzz_axis": "towards a neighbouring Cl", "isotope": "201Hg", "quadrupole_coupling_size_MHz": 326, "highest_NQR_line_MHz": 163}, "Os": {"Vzz_1e21_V_per_m2": 8.5, "asymmetry": 0.28, "isotope": "189Os", "quadrupole_coupling_size_MHz": 177, "highest_NQR_line_MHz": 89.5}, "Cl1": {"Vzz_1e21_V_per_m2": 16.2, "asymmetry": 0.0, "isotope": "35Cl", "quadrupole_coupling_size_MHz": 31.9, "highest_NQR_line_MHz": 16.0}, "Cl2": {"Vzz_1e21_V_per_m2": 19.7, "asymmetry": 0.51, "isotope": "35Cl", "quadrupole_coupling_size_MHz": 38.8, "highest_NQR_line_MHz": 20.2}, "Cl3": {"Vzz_1e21_V_per_m2": -15.9, "asymmetry": 0.92, "isotope": "35Cl", "quadrupole_coupling_size_MHz": 31.5, "highest_NQR_line_MHz": 17.8}}}, "structure": {"cell": {"a": 11.342, "b": 8.893, "c": 6.574, "beta": 116.73}, "sites": [["Hg", "4i", 0.3386, 0, 0.4965], ["Os", "2a", 0, 0, 0], ["Cl", "4i", 0.1108, 0, 0.7847], ["Cl", "4i", 0.5557, 0, 0.8059], ["Cl", "8j", 0.1486, 0.1796, 0.2418]], "relaxed_in": "r²SCAN+rVV10", "starting_structure": "a calculated one from the Alexandria database"}, "ground_state": {"method": "r²SCAN+rVV10", "program": "dft", "energy_above_hull_meV_per_atom": 50, "magnetic_order": "antiferromagnetic"}, "notes_on_the_results": {"notes": ["Where the asymmetry is near 1, Vzz's sign and axis say little.", "The remaining notes are on the crystal's structure and ground state.", "The crystal's relaxation moved far from the starting structure.", "By the formula's charges, its Os has four 5d electrons, and in an octahedron spin–orbit coupling usually leaves such an ion with no moment (J = 0). So the real crystal may well have no moments on Os, and no order of them. In our tests K₂OsBr₆ and Ba₂YIrO₆ kept their moments even with the coupling, though both are really non-magnetic (Warzanowski et al., doi:10.1103/PhysRevB.108.125120, 2023; and Hammerath et al., arXiv:1707.06027, 2017)."]}, "run_times": {"this_property": ["r²SCAN+rVV10 single point with electric field gradients (22 atoms, 72 k-points, spin-polarised): 40 s on 16 vCPUs (Intel Xeon)."]}}